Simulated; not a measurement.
{"formula": "MgZr2Pd9", "space_group": "P4/mmm", "property": "plasma frequency and Fermi velocity", "method": {"name": "r²SCAN", "program": "The DFT code and BoltzTraP2 26.3.1", "known_error": "In our tests on 28 metals, its plasma frequencies missed the measured ones by 13% in the median and were mostly too high, most of all in the magnets Fe and FeSn, at 1.7 and 2.6 times the measured."}, "notes": ["BoltzTraP2 interpolated the bands from 702 irreducible k-points. The sums over the Fermi surface are at 300 K, without spin–orbit coupling. The plasma frequency is Drude's, unscreened. All electrons are taken to have one mean free path λ, which isn't calculated. Correlations that make electrons heavier are left out."], "values": {"plasma_frequency_eV": 3.64, "rms_fermi_velocity_1e5_m_per_s": 4.5, "resistivity_times_mean_free_path_1e-16_ohm_m2": 19.4, "lowest_plasma_frequency_eV": 2.36, "highest_plasma_frequency_eV": 4.14, "resistivity_times_mean_free_path_along_best_axis_1e-16_ohm_m2": 15.8, "resistivity_times_mean_free_path_along_worst_axis_1e-16_ohm_m2": 36.0}, "structure": {"cell": {"a": 3.989, "c": 11.888}, "sites": [["Mg", "1a", 0, 0, 0], ["Zr", "2g", 0, 0, 0.3269], ["Pd", "1c", 0.5, 0.5, 0], ["Pd", "2e", 0, 0.5, 0.5], ["Pd", "2h", 0.5, 0.5, 0.3343], ["Pd", "4i", 0, 0.5, 0.1668]], "relaxed_in": "r²SCAN", "starting_structure": "a calculated one from the Alexandria database"}, "ground_state": {"method": "r²SCAN", "program": "dft", "energy_above_hull_meV_per_atom": 0, "magnetic_order": "none"}, "notes_on_the_results": {"notes": ["The plasma frequency is 4.14 eV in the ab plane and 2.36 along c, with a root mean square of 3.64. On their own k-mesh, these sums have 0.39 states per eV and atom at the Fermi level.", "The resistivity times λ is 15.8 × 10⁻¹⁶ Ω m² in the ab plane and 36.0 along c, with a harmonic mean of 19.4."]}, "run_times": {"this_property": ["r²SCAN single point with band energies (12 atoms, 256 k-points, bands at 50 k-points): 22 s on 4 vCPUs (AMD EPYC).", "r²SCAN single point with band energies, 6 runs (12 atoms, 256 k-points): from 13 s (bands at 126 k-points) to 27 s (bands at 320 k-points) on 16 vCPUs (AMD EPYC), summing to 2.0 min.", "BoltzTraP2, band interpolation and Boltzmann transport, 4 runs (12 atoms): from 6 s (7 bands, 50 irreducible k-points) to 10 s (8 bands, 702 irreducible k-points) on 4 vCPUs (Intel Xeon), summing to 30 s.", "Together these used 35 vCPU-minutes."]}}